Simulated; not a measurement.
{"formula": "TaCoB2", "space_group": "Pnma", "property": "orbital make-up of the electronic states", "method": {"name": "r²SCAN, with Löwdin's projections of the states", "program": "our DFT code", "known_error": "In our tests on 61 crystals, our DFT code and VASP agreed within 0.05 eV on a centre and 1 point on a share nine times in ten, but another choice of orbitals often changes a share by 10 to 60% of itself, and typically moves a centre by 0.1 eV, or by 0.3 for an early metal's d and 0.7 for a metal's p."}, "notes": ["Our DFT code projects the states on free atoms' orbitals, made orthogonal by Löwdin's method, and our own script averages over energy, so counts and shares are approximate.", "A shell's centre is the mean energy of the middle 80% of its filled states, over all its element's atoms, and its marks are the means around their 10% and 90% points. Its count includes its share of the bonds, so a formally empty shell has one too.", "Energies are from the Fermi level, and states are counted down to −12 eV, or −17 for Ta 5d and B 2p. A shell may have gaps between its marks, so its centre is a mean and needn't be a level. Weight in a distant band can pull a mark far out, and the centre too.", "Densities of states are of both spins, and are converged to about 5%, except beside narrow peaks and in dips. Those at the Fermi level are averaged over about 0.1 eV, so beside a steep edge they take in its tail.", "The rest of the states lies in shells that aren't named, such as most elements' outer s, or in no orbital, as between the atoms. Most metals' empty p shells aren't projected on, so their neighbours' counts and shares take in part of that weight.", "These states are calculated without spin–orbit coupling, which would split Ta 5d.", "The remaining notes are on the crystal's structure and ground state.", "r²SCAN puts the magnetic metals Cr, Fe and Co too low in energy beside many of their compounds, so one that has been made can seem unstable, most of all where that element is among its competing phases."], "structure": {"cell": {"a": 5.902, "b": 3.141, "c": 8.107}, "sites": [["Ta", "4c", 0.1373, 0.25, 0.1325], ["Co", "4c", 0.4919, 0.25, 0.8863], ["B", "4c", 0.1642, 0.25, 0.8292], ["B", "4c", 0.232, 0.25, 0.4247]], "relaxed_in": "r²SCAN", "starting_structure": "a calculated one from the Materials Project"}, "values": {"filled_shells": {"Ta 5d": {"electrons_per_atom": 3.9, "centre_eV": -3.9, "lower_mark_eV": -8.6, "upper_mark_eV": -0.8}, "Co 3d": {"electrons_per_atom": 7.8, "centre_eV": -2.39, "lower_mark_eV": -5.1, "upper_mark_eV": -0.5}, "B 2p": {"electrons_per_atom": 2.6, "centre_eV": -5.15, "lower_mark_eV": -9.4, "upper_mark_eV": -2.1}}, "states_at_the_fermi_level_per_eV_per_atom": 0.33, "mean_states_per_eV_per_atom_in_ranges_from_the_fermi_level": {"−1.5 to 0 eV": 0.62, "−0.3 to 0 eV": 0.51, "0 to 0.3 eV": 0.46, "0 to 1.5 eV": 0.35}, "shares_at_the_fermi_level_percent": {"Co 3d": 54, "Ta 5d": 29, "B 2p": 13, "the rest": 4}, "states_at_the_fermi_level_per_eV_per_atom_of_its_element": {"Ta 5d": 0.37, "Co 3d": 0.7, "B 2p": 0.088}}, "ground_state": {"method": "r²SCAN", "program": "our DFT code", "energy_above_hull_meV_per_atom": 18, "magnetic_order": "none"}, "notes_on_the_results": {"notes": ["Within 1.5 eV of the Fermi level the density of states, per eV and atom and averaged over about 0.1 eV, is highest (0.87) at −0.65 eV. Within 1.5 eV of the Fermi level it is lowest (0.19) at the upper end of that range.", "The remaining notes are on the crystal's structure and ground state.", "The crystal lies 18 meV per atom above another structure of this formula, one from our own calculations in space group Pnma too but with its atoms arranged differently."]}, "run_times": {"this_property": ["Our DFT code, r²SCAN single point with density of states (16 atoms, 330 k-points, 1,848-point k-mesh for the density of states): 51 s on 16 vCPUs (Intel Xeon)."]}}